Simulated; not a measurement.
{"formula": "Ga3AlO6", "space_group": "P-1", "property": "point defect", "of": {"defect": "N on O's site", "site": ["O", "2i", 0.4497, 0.352, 0.9365]}, "method": {"name": "r²SCAN supercell at one k-point, searched from several starting structures in PBEsol, corrected for its size, and set against HSE06's band edges", "program": "VASP 6.6.1, with our DFT code for the band edges and the permittivity, and pydefect 0.10.1 for the correction", "known_error": "Twenty-four acceptors' levels were 0.26 eV from measured ones on average, and mostly too deep; formation energies were 0.5 eV off for Schottky and Frenkel pairs, nearly all in halides, and a like calculation of neutral oxygen vacancies was 0.8 eV off."}, "notes": ["N₂ and O₂ are taken as no richer than at 1000 K and 1 bar, and all else is at 0 K.", "The remaining notes are on the crystal's structure and ground state.", "The gap in r²SCAN is typically 20 to 30% too narrow, by our tests."], "caution": "Some of these results are doubtful; see the notes after them.", "structure": {"cell": {"a": 6.001, "b": 6.244, "c": 6.498, "alpha": 71.31, "beta": 62.51, "gamma": 76.06}, "sites": [["Ga", "2i", 0.0764, 0.3186, 0.1892], ["Ga", "2i", 0.1054, 0.1787, 0.7049], ["Ga", "2i", 0.401, 0.8149, 0.2957], ["Al", "2i", 0.4206, 0.6808, 0.8207], ["O", "2i", 0.0618, 0.6551, 0.0613], ["O", "2i", 0.1294, 0.9929, 0.248], ["O", "2i", 0.2335, 0.3286, 0.3884], ["O", "2i", 0.2851, 0.6709, 0.6145], ["O", "2i", 0.3706, 0.998, 0.7633], ["O", "2i", 0.4497, 0.352, 0.9365]], "relaxed_in": "r²SCAN", "starting_structure": "an ordered model of a disordered alloy, made by putting other elements into a structure from the Materials Project or the Crystallography Open Database and relaxing it with the learned potential PET-OMat"}, "values": {"host_band_gap_eV": 4.63, "stable_charges": [0, -1], "further_charges_may_be_stable": true, "transition_levels": [{"charges": "0/-1", "above_valence_band_eV": 1.93, "below_conduction_band_eV": 2.7}], "formation_energy_with_fermi_level_at_valence_band_top_eV": {"0": 3.06, "-1": 4.99}, "formation_energy_with_fermi_level_in_mid_gap_eV": 2.67, "growth_for_these_energies": {"favours_the_defect": "most", "chemical_potentials_from_elements_at_0_K_eV": {"N": -1.03, "O": -3.29}, "in_equilibrium_with": ["N₂ gas at 1000 K and 1 bar", "solid Al₂O₃ from the Materials Project", "solid GaN from the Materials Project"]}, "unpaired_electrons": {"0": 1, "-1": 0}, "capture_of_a_carrier": {"charge_before": 0, "captures": "electron", "zero_phonon_line_eV": 2.7, "relaxation_energy_eV": 1.2, "mean_phonon_energy_meV": 66, "huang_rhys_factor": 18.3, "classical_barrier_to_nonradiative_capture_eV": 0.47, "emission_peak_if_radiative_eV": 1.5, "emission_width_at_300_K_eV": 0.72}}, "ground_state": {"method": "r²SCAN", "program": "our DFT code", "energy_above_hull_meV_per_atom": 3, "magnetic_order": "none"}, "notes_on_the_results": {"notes": ["Charges from +1 to −1 were calculated, in a supercell of 100 atoms whose images lie 10.4 Å apart. There, at one mean-value k-point, away from Γ, VASP relaxed eight defect structures with PBEsol, and then, with r²SCAN, the best at each charge that the defect held. A relaxation stops, often at its first step in the second functional, once it is predicted to gain under 4 meV more in the first or 8 meV in the second, and that gain is counted. One that runs out of steps may have up to 50 meV left. The size correction (after Kumagai and Oba) uses a static permittivity of 9.2 to 11.9 by axis. Of three sites it is on the one that is lowest at a charge of −1, by 0.21 and 0.23 eV in PBEsol. Its other charges were started only there, and on another site its levels may differ. Of the six sites that O has, only three were calculated.", "Aligned by the mean electrostatic potential, HSE06's valence-band top lies 0.87 eV below r²SCAN's, and its conduction-band bottom 0.30 eV above r²SCAN's, whose gap is 3.46 eV with the supercell's settings. Unless it is said below, a deep level stays put while those edges move, so its depth changes by that edge's shift.", "At a charge of −1, it has 2 Ga at 1.83 to 1.95 Å and 2 Al at 1.90 to 1.93 Å, where O had 2 Ga at 1.86 to 2.09 Å and 2 Al at 1.94 to 2.00 Å. At a charge of 0, with one unpaired electron and 64% of the atoms' spin on one N, it has 2 Ga at 1.87 to 2.10 Å and 2 Al at 1.98 to 2.06 Å, where O had 2 Ga at 1.86 to 2.09 Å and 2 Al at 1.94 to 2.00 Å. At a charge of +1, it has 2 Ga at 1.88 to 2.11 Å and 2 Al at 1.99 to 2.04 Å, where O had 2 Ga at 1.86 to 2.09 Å and 2 Al at 1.94 to 2.00 Å.", "These energies put the crystal 3 meV per atom above its competing phases of other formulas, which is within the functional's error, so it is taken as level with them, which narrows the chemical potentials' range or fixes them.", "At a charge of 0 the defect can capture an electron from the conduction-band bottom, which frees 2.70 eV. The atoms then move, by 2.0 amu^½ Å in mass-weighted distance, and give 1.20 eV to phonons, so the emission peaks at 1.50 eV. Of that relaxation, 0.35 eV is the correction for the cell's size, mostly for the ions' polarisation beyond it. The motion and its forces are only those within the cell. By the forces that set off that motion, the phonons' mean energy is 66 meV, and so the Huang–Rhys factor is 18. That makes the band 0.66 eV wide at half its height in the cold, and 0.72 eV at 300 K. The two states' parabolas cross 0.47 eV up, which is the classical barrier to capture without light. Any error in HSE06's gap passes into these energies. Stiff modes rule the phonons' mean energy, so the Huang–Rhys factor is a lower bound. In our tests in GaN, this method's emission peaks were 0.15 to 0.9 eV too low.", "At a charge of +1, but for the move of the valence-band top to HSE06's, holes are bound hardly more deeply than in the perfect crystal, if at all, and may lie on the host. So that charge isn't counted. Whether a charge more positive than 0 is stable isn't known, since that turns on an energy that this method can't give.", "These numbers aren't settled, and are only for information. With the Fermi level at the valence-band top, the formation energy came out at 2.64 eV at a charge of +1. Counted from the valence-band top, the runs put the level (+1/0) at 0.42 eV.", "Only the nearest neighbours are listed, so longer bonds may be left out. HSE06 often makes so wide a gap too narrow, by a few tenths of an eV or, in the widest, by over 2 eV, so levels may lie further from one edge or both than is given, and one just inside the true gap may be missed. The edges' error also passes into the formation energies of charged states, and of those with a shallow or localised carrier."]}, "run_times": {"this_property": ["Our DFT code, r²SCAN single point (20 atoms, 48 k-points): 13 s on 4 vCPUs (AMD EPYC).", "Our DFT code, HSE06 single point with band energies (20 atoms, 3×3×3 k-mesh, bands at 2 k-points): 47 s on 16 vCPUs (AMD EPYC).", "Our DFT code, r²SCAN single point with band energies (20 atoms, 100 k-points, bands at 4 k-points): 10 s on 16 vCPUs (AMD EPYC).", "Our DFT code, r²SCAN DFPT Γ-point phonons, permittivity and Born charges with their ground state (20 atoms, 48 k-points, further k-points of its own for the field's response): 53 s on 16 vCPUs (AMD EPYC).", "pydefect, finite-size charge corrections, 10 runs: 2 to 4 s each on 4 vCPUs, summing to 25 s.", "Its runs, timed or not, include those on the perfect crystal, and any on an element, but not those behind its hull of competing phases."]}}